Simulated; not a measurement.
{"formula": "La3Co7Cu2", "space_group": "R-3m", "property": "altermagnetism and spin splitting", "method": {"name": "r²SCAN", "program": "dft", "known_error": "Its classing of a given order agreed with a second analysis for all 137 antiferromagnets in our tests, so it is as sure as the calculated order and structure."}, "notes": ["The remaining notes are on the crystal's structure and ground state.", "r²SCAN puts the magnetic metals Cr, Fe and Co too low in energy beside many of their compounds, so one that has been made can seem unstable, most of all where that element is among its competing phases.", "r²SCAN can give a metal moments that are too large, or that the real one lacks, and can choose the wrong order."], "caution": "The crystal's structure or ground state is in some doubt; see the notes after the results.", "values": {"is_altermagnet": false, "largest_spin_moment_within_a_sphere_μB": 1.66}, "structure": {"cell": {"a": 4.991, "c": 26.773}, "sites": [["La", "3a", 0, 0, 0], ["La", "6c", 0, 0, 0.1372], ["Co", "3b", 0, 0, 0.5], ["Co", "18h", 0.1651, 0.8349, 0.4116], ["Cu", "6c", 0, 0, 0.3323]], "relaxed_in": "r²SCAN", "starting_structure": "a calculated one from the Alexandria database"}, "ground_state": {"method": "r²SCAN", "program": "dft", "energy_above_hull_meV_per_atom": 84, "magnetic_order": "antiferromagnetic", "kind_of_order_is_decided_in_this_method": false}, "notes_on_the_results": {"notes": ["In the calculated order, spins are parallel out to 2.76 Å, and opposed in all of the Co2–Co2 pairs at 4.19 Å and in none at 4.32 Å. An element's sites are numbered as they come in the structure. The real crystal's pattern can be another.", "It isn't an altermagnet, since a translation takes one spin's atoms to the other's, which makes the two spins' bands the same at every k-point. None of the orders that were searched is one.", "The remaining notes are on the crystal's structure and ground state.", "The magnetic order is undecided, since the lowest states are too close to rank with confidence."]}}